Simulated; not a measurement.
{"series": "Exchange of hydroxide, oxide or water for C₂H₄O₂, to give M(IV) with 1 × acetate, at a net charge of 0", "what_changes": "the element M", "about": "These values are gathered from the members' own records, and the series may have further members that aren't given here. A pair of members is compared in the methods that have both. The methods disagree on it if two put it in opposite orders, each by more than any stated margin, and it's otherwise too close to tell if one is within that margin. Signs are counted likewise. A percentage is null where the mean size is within the margin. Agreement between methods doesn't show that they're right.", "quantities": [{"quantity": "log₁₀ K of exchange, with 12 outer waters", "methods_and_checks": ["Single points in def2-TZVPD and SMD water, with any CCSD(T) in a local approximation (DLPNO) and near its basis limit, on B3LYP-D4's structures and vibrations of the lowest forms that a learned potential proposed, at 25 °C. Any CCSD(T) has ωB97M-V's outer waters. All methods share their arrangements, which scatter by about 6 kJ/mol a solute, so small differences between members may be chance. We found too few measured constants of this sort to check it. As a rough guide, this is the check of our binding constants. Against 553 binding constants that were measured, or follow from measured constants, ωB97M-V's values with 12 outer waters were 2.5 powers of ten off on average (50% of their mean size), with a mean error of +1.8.", {"for": ["Ti"], "about": "The local approximation can err more for a metal's oxo ions than for other species. On seven such reactions it was within 0.04 eV of canonical CCSD(T) for four, and off by 1.0, 2.2 and 2.3 powers of ten for the rest, the last being for HMnO₄'s pKa with no outer waters, which it puts at −2.0 against the canonical −4.3 (about 50% off)."}], "agreement": {"margin": 0.5, "all methods": {"on_each_pair's_order": {"agree": 32, "disagree": 2, "too_close_to_tell": 11}}, "PBE0-D3(BJ) against ωB97M-V": {"on_each_pair's_order": {"agree": 36, "disagree": 1, "too_close_to_tell": 8}, "mean_difference": -0.63, "mean_absolute_difference_as_percent_of_the_mean_size": 21.0}, "r²SCAN-D4 against ωB97M-V": {"on_each_pair's_order": {"agree": 36, "disagree": 0, "too_close_to_tell": 9}, "mean_difference": -0.5, "mean_absolute_difference_as_percent_of_the_mean_size": 16.9}, "CCSD(T) against ωB97M-V": {"on_each_pair's_order": {"agree": 13, "disagree": 0, "too_close_to_tell": 2}, "mean_difference": -0.183, "mean_absolute_difference_as_percent_of_the_mean_size": 12.1}}}, {"quantity": "log₁₀ K of exchange, with no outer waters", "methods_and_checks": ["Single points in def2-TZVPD and SMD water, with any CCSD(T) in a local approximation (DLPNO) and near its basis limit, on B3LYP-D4's structures and vibrations of the lowest forms that a learned potential proposed, at 25 °C. Each species' form was chosen by ωB97M-V, allowing for outer waters, and so needn't be its lowest without them, or in another method. We found too few measured constants of this sort to check it. As a rough guide, this is the check of our binding constants. Against 553 binding constants that were measured, or follow from measured constants, ωB97M-V's values with no outer waters were 9.3 powers of ten off on average (185% of their mean size), with a mean error of +9.3.", {"for": ["Ti"], "about": "The local approximation can err more for a metal's oxo ions than for other species. On seven such reactions it was within 0.04 eV of canonical CCSD(T) for four, and off by 1.0, 2.2 and 2.3 powers of ten for the rest, the last being for HMnO₄'s pKa with no outer waters, which it puts at −2.0 against the canonical −4.3 (about 50% off)."}], "agreement": {"margin": 0.5, "all methods": {"on_each_pair's_order": {"agree": 36, "disagree": 1, "too_close_to_tell": 8}}, "PBE0-D3(BJ) against ωB97M-V": {"on_each_pair's_order": {"agree": 38, "disagree": 0, "too_close_to_tell": 7}, "mean_difference": 0.46, "mean_absolute_difference_as_percent_of_the_mean_size": 13.8}, "r²SCAN-D4 against ωB97M-V": {"on_each_pair's_order": {"agree": 36, "disagree": 0, "too_close_to_tell": 9}, "mean_difference": 0.66, "mean_absolute_difference_as_percent_of_the_mean_size": 16.5}, "LC-ωPBE-D3(BJ) against ωB97M-V": {"on_each_pair's_order": {"agree": 41, "disagree": 0, "too_close_to_tell": 4}, "mean_difference": 0.19, "mean_absolute_difference_as_percent_of_the_mean_size": 9.9}, "CCSD(T) against ωB97M-V": {"on_each_pair's_order": {"agree": 26, "disagree": 0, "too_close_to_tell": 2}, "mean_difference": -0.387, "mean_absolute_difference_as_percent_of_the_mean_size": 13.9}}}, {"quantity": "the product's shortest bond from the centre to that ligand, in Å", "methods_and_checks": ["B3LYP-D4 in C-PCM water, with no outer waters. Each species' form was chosen by ωB97M-V, allowing for outer waters, and so needn't be its lowest without them, or in another method."]}]}